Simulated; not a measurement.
{"formula": "SnSe", "space_group": "Fm-3m", "property": "Bader charges", "method": {"name": "r²SCAN+rVV10, with Bader's analysis of the density", "program": "our DFT code", "known_error": "In our tests on over 100 crystals, our DFT code's and VASP's mean charges of an element differed by 0.01 e in the median, and by about 0.3 e at most, in perchlorates, where our DFT code's match a calculation with all the electrons."}, "notes": ["A Bader charge is not an oxidation state: in a salt it's usually smaller, and in an alloy it also counts how the atoms share the space.", "Our own script averages the atoms' charges, and gives any maximum of the density on a bond between two like atoms of a non-metal or metalloid to those atoms.", "Electrons between the atoms, as in an electride, count as an atom's unless the density has a maximum there.", "The values leave out spin–orbit coupling.", "The remaining notes are on the crystal's structure and ground state.", "A real form can lie above another if it is made at high pressure or temperature. DFT can also misrank two forms, as r²SCAN puts rutile above anatase, and hcp Co above bcc.", "The ground state's two gaps alone don't show whether spin–orbit coupling has inverted the bands."], "caution": "The crystal's structure or ground state is in some doubt; see the notes after the results.", "values": {"mean_charges_e": {"Sn": 0.91, "Se": -0.91}, "mean_basin_volumes_Å3": {"Sn": 23.6, "Se": 30.0}}, "structure": {"cell": {"a": 5.984}, "sites": [["Sn", "4a", 0, 0, 0], ["Se", "4b", 0.5, 0.5, 0.5]], "relaxed_in": "r²SCAN+rVV10", "starting_structure": "a calculated one from the Materials Project"}, "ground_state": {"method": "r²SCAN+rVV10", "program": "our DFT code", "energy_above_hull_meV_per_atom": 40, "magnetic_order": "none"}, "notes_on_the_results": {"notes": ["The remaining notes are on the crystal's structure and ground state.", "The crystal lies 40 meV per atom above another structure of this formula, one from the Materials Project in space group Pnma.", "The ground state's bands, in r²SCAN+rVV10, touch or overlap only slightly, and that functional can close a real gap."]}, "run_times": {"this_property": ["Our DFT code, r²SCAN+rVV10 single point with Bader charges (2 atoms, 9×9×9 k-mesh): 4 s on 4 vCPUs (Intel Xeon)."]}}